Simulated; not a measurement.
{"formula": "Li4PtGeO6", "space_group": "C2", "property": "relaxed structure and formation energy", "method": {"name": "r²SCAN", "program": "dft", "known_error": "On oxides and halides in our tests, it missed measured formation enthalpies by 0.07 eV per atom and volumes by 1% on average. Its competing phases and elements may have used any of our builds. Put on one zero, their energies agreed within 0.13 meV per atom in nine of ten, but about one magnetic run in fifty ended in another state."}, "notes": ["A learned potential took the relaxation's first steps, and DFT finished it. No distortion of lower symmetry was looked for, except any that an order of spins or orbitals brings, so the crystal may be unstable against one.", "The values with spin–orbit coupling rest on a further run, with no atom moved. All the others leave it out.", "The hull is built from a list of measured and predicted phases of these elements, in the same method. Most of those were relaxed by a learned potential and then loosely by DFT, which in a few left the potential's cell as it was.", "In our tests the cohesive energies of 22 transition metals missed by 0.4 eV per atom on average, and a compound carries its elements' errors in proportion.", "A label such as Li1 counts that element's sites, in the structure's order.", "The formation energy is relative to bcc Li, fcc Pt, diamond Ge and O₂ molecules.", "Our list of phases has no other structure of this formula, so none was compared.", "In our tests on compounds of Rh, Ir, Pd, Pt or Au with oxygen or a halogen, the gap in r²SCAN was typically 30 to 50% narrower than HSE06's, which may itself be too wide."], "structure": {"cell": {"a": 5.072, "b": 8.783, "c": 5.052, "beta": 109.72}, "sites": [["Li", "2a", 0, 0, 0], ["Li", "2a", 0, 0.324, 0], ["Li", "2a", 0, 0.6615, 0], ["Li", "2b", 0, 0.162, 0.5], ["Pt", "2b", 0, 0.4951, 0.5], ["Ge", "2b", 0, 0.8289, 0.5], ["O", "4c", 0.2234, 0.6701, 0.7294], ["O", "4c", 0.2353, 0.834, 0.2752], ["O", "4c", 0.2408, 0.9811, 0.7281]], "relaxed_in": "r²SCAN", "before_relaxation": {"source": "a calculated one from the Open Quantum Materials Database", "space_group": "C2", "cell": {"a": 5.092, "b": 8.809, "c": 5.054, "beta": 109.85}, "sites": [["Li", "2a", 0, 0, 0], ["Li", "2a", 0, 0.3224, 0], ["Li", "2a", 0, 0.6596, 0], ["Li", "2b", 0, 0.1607, 0.5], ["Pt", "2b", 0, 0.494, 0.5], ["Ge", "2b", 0, 0.828, 0.5], ["O", "4c", 0.2266, 0.6688, 0.7326], ["O", "4c", 0.2349, 0.832, 0.2718], ["O", "4c", 0.2414, 0.981, 0.7312]]}}, "values": {"formation_energy_eV_per_atom": -1.826, "energy_above_hull_meV_per_atom": 0, "cohesive_energy_eV_per_atom": 4.57, "band_gap_eV": 2.97, "gap_is_direct": false, "least_direct_gap_eV": 3.1, "density_g_per_cm3": 6.14, "volume_Å3_per_atom": 8.83, "magnetic_order": "none", "formation_energy_with_spin_orbit_eV_per_atom": -1.833, "band_gap_with_spin_orbit_eV": 2.96, "least_direct_gap_with_spin_orbit_eV": 3.05, "dimensions_of_bonding": 3, "is_polar": true, "nearest_neighbours_Å": {"Ge–O": 1.91, "Pt–O": 2.02, "Li–O": 2.05}, "neighbours": {"Li1, Li2 and Li3": "6 O at 2.05 to 2.24 Å [LiO₆ octahedron, angles 81 to 99°]", "Li4": "6 O (2 at 2.08 and 4 at 2.10 Å) [LiO₆ octahedron, angles 81 to 96°]", "Pt": "6 O (4 at 2.02 and 2 at 2.03 Å) [PtO₆ octahedron, angles 81 to 94°]", "Ge": "6 O (4 at 1.91 and 2 at 1.92 Å) [GeO₆ octahedron]", "O1, O2 and O3": "1 Ge at 1.91 to 1.92 Å, 1 Pt at 2.02 to 2.03 Å and 4 Li at 2.05 to 2.24 Å"}, "shortest_distances_of_other_pairs_Å": {"Li–Li": 2.85, "Li–Pt": 2.91, "Li–Ge": 2.91, "Pt–Ge": 2.93}, "lowest_mixture_of_other_formulas": [{"formula": "Li2GeO3", "space_group": "C2/c", "share_of_atoms": 0.5, "formation_energy_eV_per_atom": -2.133, "structure_is_by_analogy": true}, {"formula": "Li2PtO3", "space_group": "C2/m", "share_of_atoms": 0.5, "formation_energy_eV_per_atom": -1.495, "structure_is_by_analogy": true}], "energy_above_that_mixture_meV_per_atom": -12}, "notes_on_the_results": {"notes": ["Through their 6 O, Li1 to Li3 each share edges with 8 Li, 2 Pt and 2 Ge, and corners with 2 Li (Li–O–Li 171 to 172°), 2 Pt and 2 Ge. Through its 6 O, Li4 shares edges with 6 Li, 3 Pt and 3 Ge, and corners with 6 Li (Li–O–Li 171 to 172°). Through its 6 O, Pt shares edges with 9 Li and 3 Ge, and corners with 6 Li. Through its 6 O, Ge shares edges with 9 Li and 3 Pt, and corners with 6 Li.", "The Li₂GeO₃ in the mixture lies 5 meV per atom below a measured form, which is in space group Cmc2_1 (COD 8103600).", "The relaxed crystal is itself among the listed phases, one from OQMD.", "No moments survive from a start with parallel spins.", "The band gap is indirect, from the zone-boundary point k = (0, 1, 0) to the zone-boundary point k = (0, 1, 0.5). The least direct gap lies at the zone-boundary point k = (0, 1, 0.5). Here k is in the reciprocal axes of the conventional cell."]}, "run_times": {"relaxation_and_ground_state": ["The learned potential PET-MAD, first guess at the structure, which DFT may not use (12 atoms): 14 s on 4 vCPUs (Intel Xeon).", "r²SCAN single point, 3 runs (12 atoms): from 8 s (4×4×4 k-mesh) to 19 s (360 k-points) on 4 vCPUs (Intel Xeon), summing to 43 s.", "r²SCAN relaxation (12 atoms, 100 k-points, 5 steps): 15 s on 4 vCPUs (Intel Xeon).", "r²SCAN single point with band energies, 2 runs (12 atoms, 100 k-points): 13 s (bands at 151 k-points) and 17 s (bands at 10 k-points) on 4 vCPUs (Intel Xeon).", "r²SCAN+SOC single point with band energies (12 atoms, 4×4×4 k-mesh, bands at 11 k-points): 5 s on 16 vCPUs (AMD EPYC).", "Together these used 8.1 vCPU-minutes."]}}